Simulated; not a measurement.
{"formula": "Zr3RhPdAuZn3", "space_group": "P-6", "property": "optical response and colour of a metal", "method": {"name": "r²SCAN", "program": "dft", "known_error": "In our tests on 21 metals, its reflectance near 633 nm missed the measured one by 4 percentage points in the median, but by 19 to 28 in copper, TiN and AuAl₂, and in an earlier test by 38 in VN."}, "notes": ["The spectrum is that of independent particles, without local fields or spin–orbit coupling. The free electrons' damping isn't calculated, but taken as 0.1 eV. The transitions between bands are smeared by 0.1 eV, and their lifetimes, which would smooth peaks and dips, are left out.", "A reflectance is a flat surface's at normal incidence, and the colour is that of its mirror reflection in daylight. They and ε are means over polarisations. The film is free-standing and has that mean ε, and the sunlight is AM1.5G. The sphere is far smaller than the wavelength, and a value for a range is a mean over photon energy.", "The lowest plasmon is taken as the first energy at which ε₁ rises through zero with an ε₂ under 2, or under 5 if that zero is sharp. The strongest peak of energy loss can lie far higher. Over 8 eV ε₁ often grazes zero, so the plasmon can be many eV wide, and another zero could have counted. Its energy hasn't been tested against measurement."], "values": {"unscreened_plasma_energy_of_free_electrons_eV": 3.16, "least_unscreened_plasma_energy_over_polarisations_eV": 2.36, "polarisation_of_plasmon_and_onset": "along c", "lowest_plasmon_eV": 13.46, "interband_onset_eV": null, "reflectance_percent": {"450 nm": 52, "550 nm": 58, "633 nm": 57, "650 nm": 57}, "permittivity_at_633_nm": {"ε1": 2.2, "ε2": 26}, "interband_ε2": {"0.5 eV": 113, "0.75 eV": 43, "1 eV": 30, "1.25 eV": 22, "1.5 eV": 24, "2 eV": 26, "3 eV": 13, "5 eV": 9.2}, "colour_CIELAB": {"L*": 81, "a*": -4, "b*": 4, "C*": 5}, "sunlight_absorbed_by_an_opaque_piece_percent": 41, "daylight_through_a_10_nm_film_percent": 18, "width_of_hyperbolic_range_eV": 0.0, "absorption_of_a_small_sphere_in_water_um2_per_um3": {"400 to 700 nm": 14, "700 to 1350 nm": 5.2}, "mean_interband_ε2_from_800_to_2500_nm": 40}, "structure": {"cell": {"a": 7.277, "c": 3.411}, "sites": [["Zr", "3j", 0.063, 0.3218, 0], ["Rh", "1b", 0, 0, 0.5], ["Pd", "1d", "1/3", "2/3", 0.5], ["Au", "1e", "2/3", "1/3", 0], ["Zn", "3k", 0.3932, 0.3363, 0.5]], "relaxed_in": "r²SCAN", "starting_structure": "a calculated one from the Open Quantum Materials Database"}, "ground_state": {"method": "r²SCAN", "program": "dft", "energy_above_hull_meV_per_atom": 8, "magnetic_order": "none"}, "notes_on_the_results": {"notes": ["The free electrons' plasma energy is 3.16 eV (2.4 across c and 4.3 along c). The plasmon is given for light polarised along c, where the crystal conducts best. That polarisation's ε₁ first rises through zero at 1.30 eV, but with an ε₂ of 19 that is too damped to count as a plasmon. The lowest zero that is sharp, or has little loss, is the plasmon at 13.46 eV.", "For light polarised along c, the ε₂ of the transitions between bands is already over 1 at 0.3 eV, the lowest energy that is looked at, so no onset is given. A clear window, in which it stays under 1 just above the plasmon, is looked for only where the plasmon lies under 5 eV.", "At 633 nm, by axis, ε is 3.5 + 28i across c and −0.24 + 23i along c.", "The absorption of a small sphere of it in water has no strong, clear peak between 0.5 and 5 eV, but rises to 53 μm² per μm³ by 5 eV. The sphere's plasmon needs ε₁ near −3.5 and a small ε₂.", "From 3.08 eV to 3.49 eV, ε₁ is negative for one polarisation and positive for another, and that is the widest of several such stretches. But to count as hyperbolic it has to be larger in size than ε₂ in both, and no such range is 0.05 eV wide. Within that stretch it comes nearest at 3.20 eV, where ε is −2.2 + 12i across c and 1.8 + 14i along c."]}, "run_times": {"this_property": ["r²SCAN single point with independent-particle optics (9 atoms, 468 k-points, 137 bands, k·p interpolation between the k-points): 2.1 min on 4 vCPUs (AMD EPYC)."]}}